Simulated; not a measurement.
{"formula": "BaLaBiFeO6", "space_group": "Cm", "property": "magnetic moments under pressure", "method": {"name": "r²SCAN+U (U = 2.5 eV on Fe), from cells of slightly less and more volume with the shape and atoms relaxed, at 0 K", "program": "dft", "known_error": "In our tests of r²SCAN on three strongly magnetic metals, the net moment's fall with pressure was within 12% of the measured one in two of them, but three times too small in YFe₂, and in 29 crystals whose d ln m/d ln V was 1 or more, another meta-GGA found no magnetic order in half, and typically differed by a factor of two in the rest."}, "notes": ["The values leave out spin–orbit coupling.", "The remaining notes are on the crystal's structure and ground state.", "r²SCAN+U can choose the wrong magnetic order, or give one to a crystal that really has none."], "caution": "Some of these results are doubtful; see the notes after them.", "structure": {"cell": {"a": 10.085, "b": 5.878, "c": 5.896, "beta": 125.05}, "sites": [["Ba", "2a", 0, 0, 0], ["La", "2a", 0.4973, 0, 0.4739], ["Bi", "2a", 0.2489, 0, 0.7447], ["Fe", "2a", 0.7505, 0, 0.2467], ["O", "2a", 0.5131, 0, 0.9021], ["O", "2a", 0.9877, 0, 0.546], ["O", "4b", 0.2006, 0.277, 0.4535], ["O", "4b", 0.2966, 0.2431, 0.0758]], "relaxed_in": "r²SCAN+U (U = 2.5 eV on Fe)", "starting_structure": "a calculated one from the Alexandria database"}, "values": {"log_moment_slope_with_log_volume": 0.11, "hydrostatic_bulk_modulus_GPa": 139}, "ground_state": {"method": "r²SCAN+U", "program": "dft", "energy_above_hull_meV_per_atom": 99, "magnetic_order": "ferromagnetic"}, "notes_on_the_results": {"notes": ["With 2% less and more volume (steps of 0.02 in ln V), and the shape and atoms relaxed, in the same magnetic order, the pressure changes by +2.92 and −2.66 GPa, which is a bulk modulus of 139 GPa. Each 1% of volume changes a by 0.32%, b by 0.37% and c by 0.26%, and the angles too.", "The integral of the spin density's size, which is 0.48 μB per atom, changes by −0.21% when squeezed and by +0.21% when stretched, so d ln m/d ln V is 0.11. The net moment changes by −0.002 and +0.002 μB per formula unit.", "Its elastic constants didn't settle whether the structure is mechanically stable, and these results are for it with its symmetry kept.", "The remaining notes are on the crystal's structure and ground state.", "The crystal comes out as a metal with its U, which suits insulators: a U favours moments, and an order of charges or orbitals that would open a gap can be missed."]}, "run_times": {"this_property": ["r²SCAN+U relaxation in a fixed cell, 7 runs (10 atoms, 576 k-points, spin-polarised): from 48 s (3 steps) to 89 s (5 steps) on 16 vCPUs (AMD EPYC), summing to 7.8 min."]}}